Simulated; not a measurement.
{"formula": "NaSc2UO6", "space_group": "R3", "property": "magnetic ground state among collinear orders", "method": {"name": "r²SCAN+U (U = 1 eV on uranium)", "program": "dft", "known_error": "On oxides and halides of Ce and uranium we have tested it on only two measured magnets, which are too few to give its error."}, "notes": ["The moments are spins alone, and a site's is that within a sphere whose radius is about 0.4 of its atom's shortest bond.", "The values with spin–orbit coupling rest on a further run, with no atom moved and the spins started along c. All the others leave it out. A small change in an actinide's spin doesn't show that the coupling matters little.", "The moments on uranium are the spins alone, without the orbital moment, which opposes the spin and is usually as large or larger. The real moments on uranium, and their order, may be quite different, or they may vanish.", "In our tests on UO₂, CeO₂ and CeF₃, the gap in r²SCAN+U was about 1 to 3 eV too narrow (against the measured gaps in Chen and Kaltsoyannis, J. Phys. Chem. C 126, 11426, 2022; Lukens et al., Chemical Science, 2023; and Itoh et al., Journal of Luminescence, 2009).", "With spin–orbit coupling a gap in r²SCAN+U is usually too narrow, so it needn't be nearer the real one than the gap without."], "caution": "Some of these results are doubtful; see the notes after them.", "values": {"magnetic_order": "ferromagnetic", "kind_of_order_is_decided_in_this_method": true, "net_moment_μB_per_formula_unit": 1.0, "magnetisation_T": 0.09, "site_moments_μB": {"U": 0.9}, "with_spin_orbit": {"sizes_of_spin_moments_μB": {"U": 0.83}, "net_spin_moment_μB_per_formula_unit": 0.93}, "without_it_on_the_same_k_points": {"sizes_of_spin_moments_μB": {"U": 0.9}, "net_spin_moment_μB_per_formula_unit": 1.0}, "list_of_orders": [{"order": "parallel spins", "energy_meV_per_magnetic_atom": 0}, {"order": "spins opposed in none of the U–U pairs at 5.57 Å and all at 5.81 Å", "energy_meV_per_magnetic_atom": 0.8}, {"order": "spins opposed in 2/3 of the U–U pairs at 5.57 Å and 1/3 at 5.81 Å", "energy_meV_per_magnetic_atom": 0.9}, {"order": "spins opposed in 2/3 of the U–U pairs at 5.57 Å and half at 5.81 Å", "energy_meV_per_magnetic_atom": 1.1}]}, "structure": {"cell": {"a": 5.573, "c": 14.515}, "sites": [["Na", "3a", 0, 0, 0], ["Sc", "3a", 0, 0, 0.2193], ["Sc", "3a", 0, 0, 0.7277], ["U", "3a", 0, 0, 0.5165], ["O", "9b", 0.034, 0.343, 0.7936], ["O", "9b", 0.0844, 0.7217, 0.2846]], "relaxed_in": "r²SCAN+U (U = 1 eV on uranium)", "starting_structure": "a calculated one from the Alexandria database"}, "ground_state": {"method": "r²SCAN+U", "program": "dft", "energy_above_hull_meV_per_atom": 78}, "notes_on_the_results": {"notes": ["By their coarse meshes of k-points, the list's energies can be several meV off.", "This is the lowest state found from six collinear starts. The list's distances and energies, per U, are from rougher runs with fewer k-points, on the structure relaxed from parallel spins. With the full k-points, and relaxed only where that promised a gain, the best other state lies 0.8 meV per U higher. The list leaves out further states, from +1.2 up.", "The electrons with a U may settle in several states, and this is the lowest that a search found in this cell."]}}